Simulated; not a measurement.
{"formula": "Nb3WMn8", "space_group": "P3m1", "property": "relaxed structure and formation energy", "method": {"name": "r²SCAN", "program": "dft", "known_error": "On magnetic metals in our tests, it missed measured formation enthalpies by 0.08 eV per atom and volumes by 2% on average. Its competing phases and elements may have used any of our builds. Put on one zero, their energies agreed within 0.13 meV per atom in nine of ten, but about one magnetic run in fifty ended in another state."}, "notes": ["A learned potential took the relaxation's first steps, and DFT finished it. No distortion of lower symmetry was looked for, except any that an order of spins or orbitals brings, so the crystal may be unstable against one.", "In our tests the cohesive energies of 22 transition metals missed by 0.4 eV per atom on average, and a compound carries its elements' errors in proportion.", "The states at the Fermi level are averaged over about 0.1 eV.", "A label such as Nb1 counts that element's sites, in the structure's order.", "The formation energy is relative to bcc Nb, bcc W and antiferromagnetic δ-Mn (lower in r²SCAN than its usual form).", "Our list of phases has no other structure of this formula, so none was compared.", "A non-collinear magnetic order, of which none was calculated, may be lower.", "r²SCAN can give a metal moments that are too large, or that the real one lacks, and can choose the wrong order."], "caution": "Some of these results are doubtful; see the notes after them.", "structure": {"cell": {"a": 4.987, "c": 8.001}, "sites": [["Nb", "1a", 0, 0, 0], ["Nb", "1a", 0, 0, 0.3666], ["Nb", "1b", "1/3", "2/3", 0.5094], ["W", "1b", "1/3", "2/3", 0.8677], ["Mn", "1c", "2/3", "1/3", 0.4357], ["Mn", "1c", "2/3", "1/3", 0.9355], ["Mn", "3d", 0.4942, 0.5058, 0.1842], ["Mn", "3d", 0.8387, 0.1613, 0.6878]], "relaxed_in": "r²SCAN", "before_relaxation": {"source": "a calculated one from the Alexandria database", "space_group": "P3m1", "cell": {"a": 4.794, "c": 7.87}, "sites": [["Nb", "1a", 0, 0, 0], ["Nb", "1a", 0, 0, 0.3763], ["Nb", "1b", "1/3", "2/3", 0.5052], ["W", "1b", "1/3", "2/3", 0.8778], ["Mn", "1c", "2/3", "1/3", 0.4417], ["Mn", "1c", "2/3", "1/3", 0.939], ["Mn", "3d", 0.4951, 0.5049, 0.1882], ["Mn", "3d", 0.8384, 0.1616, 0.6921]]}}, "values": {"formation_energy_eV_per_atom": -0.013, "energy_above_hull_meV_per_atom": 31, "cohesive_energy_eV_per_atom": 4.44, "band_gap_eV": 0.0, "states_at_fermi_level_per_eV_per_atom": 0.66, "unenhanced_sommerfeld_coefficient_mJ_per_K2_per_mol_of_atoms": 1.55, "density_g_per_cm3": 8.69, "volume_Å3_per_atom": 14.36, "magnetic_order": "antiferromagnetic", "kind_of_order_is_decided_in_this_method": true, "net_moment_μB_per_formula_unit": 0.0, "formation_energy_with_spin_orbit_eV_per_atom": -0.012, "band_gap_with_spin_orbit_eV": 0.0, "states_at_fermi_level_with_spin_orbit_per_eV_per_atom": 0.65, "dimensions_of_bonding": 3, "is_polar": true, "nearest_neighbours_Å": {"Mn–Mn": 2.41, "Nb–Mn": 2.86, "Nb–W": 2.87}, "neighbours": {"Nb1": "12 Mn (3 at 2.86, 6 at 2.90 and 3 at 2.93 Å), 1 Nb at 2.93 Å and 3 W at 3.07 Å", "Nb2": "12 Mn (6 at 2.89, 3 at 2.92 and 3 at 2.93 Å) and 4 Nb (1 at 2.93 and 3 at 3.10 Å)", "Nb3": "1 W at 2.87 Å, 12 Mn (6 at 2.87, 3 at 2.94 and 3 at 2.95 Å) and 3 Nb at 3.10 Å", "W": "4 Nb (1 at 2.87 and 3 at 3.07 Å) and 12 Mn (6 at 2.88, 3 at 2.89 and 3 at 2.93 Å)", "Mn1": "6 Mn (3 at 2.50 and 3 at 2.51 Å) and 6 Nb (3 at 2.93 and 3 at 2.94 Å) [icosahedron]", "Mn2": "6 Mn (3 at 2.48 and 3 at 2.49 Å), 3 Nb at 2.93 Å and 3 W at 2.93 Å [icosahedron]", "Mn3": "6 Mn at 2.41 to 2.58 Å, 1 W at 2.89 Å and 5 Nb (2 at 2.89, 2 at 2.90 and 1 at 2.95 Å) [icosahedron]", "Mn4": "6 Mn at 2.41 to 2.57 Å, 4 Nb (1 at 2.86, 2 at 2.87 and 1 at 2.92 Å) and 2 W at 2.88 Å [icosahedron]"}, "lowest_mixture_of_other_formulas": [{"formula": "NbMn2", "space_group": "P6_3/mmc", "share_of_atoms": 0.667, "formation_energy_eV_per_atom": -0.055, "structure_is_from": "the Materials Project"}, {"formula": "Mn", "share_of_atoms": 0.222}, {"formula": "NbW3", "space_group": "Fm-3m", "share_of_atoms": 0.111, "formation_energy_eV_per_atom": -0.062, "structure_is_by_analogy": true}], "energy_above_that_mixture_meV_per_atom": 31}, "notes_on_the_results": {"notes": ["The values with spin–orbit coupling rest on a further run, with no atom moved and the spins started along c. All the others leave it out. The coupling's change in the states at the Fermi level is only rough, above all near a band's edge, since its tetrahedra aren't corrected for the bands' curvature.", "The hull is built from a list of measured and predicted phases of these elements, in the same method. Most of those were relaxed by a learned potential and then loosely by DFT, which in a few left the potential's cell as it was. Where a further search of such a phase's structure and magnetic order ended lower and lowers the hull, that result counts.", "The relaxed crystal is itself among the listed phases, one from Alexandria.", "In its magnetic order, a distortion strains the crystal by up to 1.2% and shifts atoms by up to 0.08 Å, which is averaged out in the structure that is given."]}, "run_times": {"relaxation_and_ground_state": ["The learned potential PET-OMat, first guess at the structure, which DFT may not use (12 atoms): 12 s on 4 vCPUs (AMD EPYC).", "r²SCAN single point, 2 runs (12 atoms, spin-polarised): 1.7 min (288 k-points, light settings) and 4.7 min (75 k-points) on 4 vCPUs (AMD EPYC).", "r²SCAN single point (12 atoms, 320 k-points, spin-polarised, light settings): 1.8 min on 16 vCPUs (AMD EPYC).", "r²SCAN relaxation, 6 runs (spin-polarised): from 29 s (12 atoms, 288 k-points, 8 steps) to 1.7 min (12 atoms, 288 k-points, 7 steps) on 16 vCPUs (AMD EPYC), summing to 6.9 min.", "r²SCAN single point, 22 runs (12 atoms, light settings): from 20 s (320 k-points) to 55 s (320 k-points, spin-polarised) on 4 vCPUs (AMD EPYC), summing to 13 min.", "r²SCAN single point, 54 runs (spin-polarised): from 13 s (12 atoms, 384 k-points, light settings) to 4.5 min (24 atoms, 160 k-points, light settings) on 16 vCPUs, summing to 35 min.", "r²SCAN single point, with its SCF unconverged (12 atoms, 320 k-points, spin-polarised, light settings): 8.2 min on 4 vCPUs (AMD EPYC).", "r²SCAN single point with band energies (24 atoms, 240 k-points, bands at 194 k-points, spin-polarised): 2.8 min on 16 vCPUs (AMD EPYC).", "r²SCAN single point with density of states (24 atoms, 54 k-points, 432-point k-mesh for the density of states, spin-polarised): 72 s on 16 vCPUs (AMD EPYC).", "r²SCAN+SOC single point with density of states (24 atoms, 54 k-points, 432-point k-mesh for the density of states): 3.0 min on 16 vCPUs (AMD EPYC).", "Together these used 16 vCPU-hours."]}}